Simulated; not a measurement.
{"formula": "Pd12Au6In", "space_group": "R-3", "property": "Mössbauer parameters", "of": {"nucleus": "197Au"}, "method": {"name": "r²SCAN", "program": "dft", "known_error": "Those of linear gold(I) were 11 to 38% too small, and those of square-planar gold(III) up to 1.9 mm/s off, most of all where the measured one is near zero."}, "notes": ["Spin–orbit coupling is left out, which can move the gradients at and beside Au and In. In our tests it moved some heavy elements' by next to nothing, and Bi's in Bi₂Se₃ by over half."], "values": {"sites": {"Au": {"isomer_shift_mm_per_s": null, "quadrupole_splitting_mm_per_s": -0.13, "Vzz_1e21_V_per_m2": -1.17, "asymmetry": 0.3, "Vzz_axis": "at 65° to its shortest bond (to Pd)"}}}, "structure": {"cell": {"a": 12.31, "c": 6.916}, "sites": [["Pd", "18f", 0.0174, 0.1393, 0.6672], ["Pd", "18f", 0.0714, 0.5615, 0.6661], ["Au", "18f", 0.034, 0.279, 0.3331], ["In", "3a", 0, 0, 0]], "relaxed_in": "r²SCAN", "starting_structure": "a guess, made by putting other elements into another crystal's structure, and relaxing or resizing it with learned potentials"}, "ground_state": {"method": "r²SCAN", "program": "dft", "energy_above_hull_meV_per_atom": 4, "magnetic_order": "none"}, "notes_on_the_results": {"notes": ["The parameters are for atoms at rest. Velocities are for the γ ray of 77.3 keV. The splitting has the sign of eQVzz, for the ground level's tabulated quadrupole moment Q of +547 mb (Stone, IAEA, INDC(NDS)-0833, 2021).", "At Au the isomer shift comes out as +0.53 mm/s.", "By Löwdin's projections in the DFT code, Au's d orbitals hold 9.72 electrons, and dxy + dx²−y² − (dxz + dyz)/2 − dz² is 0.00, with z along the axis of Vzz. These counts move charge from anions to cations, so they compare only between sites with like neighbours, and to about 0.03 electron. A positive imbalance makes Vzz more positive, but uneven p orbitals, which aren't counted, often outweigh it.", "The isomer shift is against a source in Pt, from the density at the nucleus by a straight line that is fitted to the measured shifts of 12 sites. It misses those by nearly a fifth of their range, so the shift isn't given as a value."]}, "run_times": {"this_property": ["r²SCAN single point with electric field gradients (19 atoms, 9×9×9 k-mesh): 30 s on 16 vCPUs (Intel Xeon).", "r²SCAN single point with electric field gradients on a coarser k-mesh as a check (19 atoms, 7×7×7 k-mesh): 2.4 min on 4 vCPUs (Intel Xeon).", "r²SCAN single point (19 atoms, 7×7×7 k-mesh): 17 s on 16 vCPUs (AMD EPYC).", "Together these used 22 vCPU-minutes."]}}